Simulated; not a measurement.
{"formula": "Cu8TeS5", "space_group": "F-43m", "property": "plasma frequency and Fermi velocity", "method": {"name": "r²SCAN", "program": "The DFT code and BoltzTraP2 26.3.1", "known_error": "In our tests on 28 metals, its plasma frequencies missed the measured ones by 13% in the median and were mostly too high, most of all in the magnets Fe and FeSn, at 1.7 and 2.6 times the measured."}, "notes": ["BoltzTraP2 interpolated the bands from 84 irreducible k-points. The sums over the Fermi surface are at 300 K, without spin–orbit coupling. The plasma frequency is Drude's, unscreened. All electrons are taken to have one mean free path λ, which isn't calculated. Correlations that make electrons heavier are left out."], "structure": {"cell": {"a": 9.874}, "sites": [["Cu", "16e", 0.3813, 0.3813, 0.3813], ["Cu", "16e", 0.8522, 0.8522, 0.8522], ["Te", "4a", 0, 0, 0], ["S", "4c", 0.25, 0.25, 0.25], ["S", "16e", 0.6203, 0.6203, 0.6203]], "relaxed_in": "r²SCAN", "starting_structure": "a calculated one from the Alexandria database"}, "values": {"plasma_frequency_eV": 1.93, "rms_fermi_velocity_1e5_m_per_s": 3.19, "resistivity_times_mean_free_path_1e-16_ohm_m2": 46.9}, "ground_state": {"method": "r²SCAN", "program": "dft", "energy_above_hull_meV_per_atom": 73, "magnetic_order": "none"}, "notes_on_the_results": {"notes": ["On their own k-mesh, these sums have 0.24 states per eV and atom at the Fermi level."]}, "run_times": {"this_property": ["r²SCAN single point with band energies, 2 runs (14 atoms, 6×6×6 k-mesh): 37 s (bands at 20 k-points) and 51 s (bands at 45 k-points) on 4 vCPUs (Intel Xeon).", "r²SCAN single point with band energies, 3 runs (14 atoms, 6×6×6 k-mesh): from 15 s (bands at 84 k-points) to 32 s (bands at 320 k-points) on 16 vCPUs (AMD EPYC), summing to 79 s.", "BoltzTraP2, band interpolation and Boltzmann transport, 3 runs (14 atoms, 6 bands): from 3 s (20 irreducible k-points) to 3 s (84 irreducible k-points) on 4 vCPUs (AMD EPYC), summing to 9 s.", "Together these used 28 vCPU-minutes."]}}